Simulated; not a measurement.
{"formula": "C12H11N3O", "space_group": "P2_1", "property": "relaxed structure and formation energy", "method": {"name": "r²SCAN+rVV10", "program": "dft", "known_error": "On molecular and organic crystals with hydrogen in our tests, none with a Hubbard U, it put 14 formation energies 0.1 eV per atom below their measured enthalpies, and made volumes 5% too small, on average. Its competing phases and elements may have used any of our builds. Put on one zero, their energies agreed within 0.13 meV per atom in nine of ten, but about one magnetic run in fifty ended in another state."}, "notes": ["The hull is built from a list of measured and predicted phases of these elements, in the same method. Most of those were relaxed by a learned potential and then loosely by DFT, which in a few left the potential's cell as it was.", "The formation energy leaves out zero-point energy, which matters with so much hydrogen, and in our tests those of compounds rich in N–H bonds lay 0.06 to 0.19 eV per atom below their measured enthalpies.", "The cohesive energy is relative to free atoms, and not to free molecules.", "An organic compound can lie far above the hull and still keep, since its bonds change only over high barriers.", "The groups are judged by their atoms' distances, and leave out bonds to metals.", "A label such as C1 counts that element's sites, in the structure's order.", "The formation energy is relative to graphite, H₂ molecules, O₂ molecules and N₂ molecules.", "Our list of phases has no other structure of this formula, so none was compared.", "In a crystal of molecules, the gap in r²SCAN+rVV10 was typically 35 to 45% narrower than by G₀W₀ in our tests."], "values": {"formation_energy_eV_per_atom": -0.003, "energy_above_hull_meV_per_atom": 280, "cohesive_energy_eV_per_atom": 5.02, "band_gap_eV": 2.19, "gap_is_direct": false, "least_direct_gap_eV": 2.33, "density_g_per_cm3": 1.44, "volume_Å3_per_atom": 9.09, "magnetic_order": "none", "covalent_groups_of_non_metals_per_formula_unit": {"C12H11N3O": 1}, "dimensions_of_bonding": 0, "is_polar": true, "nearest_neighbours_Å": {"H–N": 1.01, "C–H": 1.08, "O–N": 1.26, "N–N": 1.28, "C–N": 1.37}, "neighbours": {"C1, C3 and C12": "2 C at 1.39 to 1.41 Å and 1 N at 1.37 to 1.43 Å", "C2, C4, C5, C6, C7, C8, C9, C10 and C11": "1 H at 1.08 to 1.09 Å and 2 C at 1.38 to 1.41 Å (C–C–C 119 to 121°)", "H1, H2, H3, H4, H5, H6, H7, H9 and H10": "1 C at 1.08 to 1.09 Å", "H8": "1 N at 1.02 Å, facing 1 O at 1.96 Å (N–H···O 142°)", "H11": "1 N at 1.01 Å, facing 1 N at 2.46 Å (N–H···N 157°)", "O": "1 N at 1.26 Å", "N1": "1 N at 1.28 Å and 1 C at 1.40 Å (N–N–C 117°)", "N2": "1 O at 1.26 Å, 1 N at 1.28 Å and 1 C at 1.43 Å", "N3": "2 H at 1.01 and 1.02 Å (112° apart) and 1 C at 1.37 Å"}, "lowest_mixture_of_other_formulas": [{"formula": "C", "share_of_atoms": 0.444}, {"formula": "NH3", "space_group": "P2_13", "share_of_atoms": 0.296, "formation_energy_eV_per_atom": -0.365, "structure_is_from": "the Materials Project"}, {"formula": "NH3·H2O", "space_group": "Pbca", "share_of_atoms": 0.259, "formation_energy_eV_per_atom": -0.675}], "energy_above_that_mixture_meV_per_atom": 280}, "structure": {"cell": {"a": 8.795, "b": 6.069, "c": 10.172, "beta": 115.34}, "sites": [["C", "2a", 0.1105, 0, 0.1814], ["C", "2a", 0.1209, 0.7905, 0.1297], ["C", "2a", 0.1437, 0.7536, 0.6616], ["C", "2a", 0.1771, 0.5912, 0.5793], ["C", "2a", 0.2122, 0.9642, 0.6718], ["C", "2a", 0.2326, 0.159, 0.2], ["C", "2a", 0.2541, 0.7396, 0.0975], ["C", "2a", 0.2747, 0.6426, 0.5067], ["C", "2a", 0.3145, 0.0112, 0.6023], ["C", "2a", 0.345, 0.8514, 0.5185], ["C", "2a", 0.3652, 0.1083, 0.1671], ["C", "2a", 0.3789, 0.897, 0.1157], ["H", "2a", 0.0262, 0.6687, 0.1184], ["H", "2a", 0.1218, 0.4292, 0.5679], ["H", "2a", 0.1809, 0.0899, 0.7317], ["H", "2a", 0.222, 0.3208, 0.2397], ["H", "2a", 0.264, 0.5761, 0.0586], ["H", "2a", 0.2944, 0.5181, 0.4392], ["H", "2a", 0.3679, 0.1748, 0.6119], ["H", "2a", 0.38, 0.4271, 0.8665], ["H", "2a", 0.4204, 0.8901, 0.4606], ["H", "2a", 0.4607, 0.231, 0.1815], ["H", "2a", 0.4767, 0.1868, 0.9371], ["O", "2a", 0.1386, 0.3984, 0.8138], ["N", "2a", 0.0232, 0.7262, 0.7167], ["N", "2a", 0.0251, 0.5437, 0.7801], ["N", "2a", 0.4916, 0.348, 0.9199]], "relaxed_in": "r²SCAN+rVV10", "before_relaxation": {"source": "a measured one from the Crystallography Open Database", "space_group": "P2_1", "cell": {"a": 8.764, "b": 6.103, "c": 10.791, "beta": 112.97}, "sites": [["C", "2a", 0.1115, 0, 0.1843], ["C", "2a", 0.1128, 0.8029, 0.1242], ["C", "2a", 0.1405, 0.7554, 0.6579], ["C", "2a", 0.1675, 0.6059, 0.5729], ["C", "2a", 0.2163, 0.9572, 0.6775], ["C", "2a", 0.2387, 0.1496, 0.2087], ["C", "2a", 0.2433, 0.7507, 0.0886], ["C", "2a", 0.2678, 0.6629, 0.5059], ["C", "2a", 0.3203, 0.0087, 0.6118], ["C", "2a", 0.3439, 0.8626, 0.5255], ["C", "2a", 0.369, 0.0963, 0.1727], ["C", "2a", 0.3736, 0.8962, 0.1129], ["H", "2a", 0.032, 0.7008, 0.113], ["H", "2a", 0.115, 0.4708, 0.556], ["H", "2a", 0.195, 0.0538, 0.724], ["H", "2a", 0.239, 0.2768, 0.265], ["H", "2a", 0.246, 0.6178, 0.049], ["H", "2a", 0.282, 0.5648, 0.44], ["H", "2a", 0.378, 0.1458, 0.627], ["H", "2a", 0.396, 0.4188, 0.868], ["H", "2a", 0.415, 0.9018, 0.48], ["H", "2a", 0.466, 0.1898, 0.204], ["H", "2a", 0.492, 0.2238, 0.941], ["O", "2a", 0.1381, 0.4067, 0.8042], ["N", "2a", 0.0175, 0.7238, 0.7115], ["N", "2a", 0.0237, 0.5463, 0.774], ["N", "2a", 0.497, 0.3502, 0.9263]]}}, "measured": ["Measured at an unlisted temperature: a = 8.764 Å, b = 6.103 Å, c = 10.791 Å and β = 112.97° (Acta Crystallographica C, 2001; COD 2011860). The relaxed volume is 7.7% smaller. In the measured cell, the relaxed fractional coordinates put every atom but H within 0.12 Å of its measured place, and every H within 0.39 Å. A measured place of H is often rough, above all where it was found with X-rays, which hardly see H and put it too near the atom that it is bonded to."], "notes_on_the_results": {"notes": ["DFT reaches this structure both by itself and after a learned potential has taken the relaxation's first steps. No distortion of lower symmetry was looked for, except any that an order of spins or orbitals brings, so the crystal may be unstable against one.", "Its volume ends 8% smaller than in the measured structure from which it began. The calculation leaves out thermal and zero-point expansion.", "The strongest bonds, judged by their lengths, form separate C₁₂H₁₁ON₃ groups, and the shortest contact between those is H–O at 1.96 Å. Between atoms other than H it is O–N at 2.83 Å.", "No moments survive from a start with parallel spins.", "The band gap is indirect, from a point near k = (0.09, 0, 0.39) to the zone-boundary point k = (0.5, 0.5, 0). The least direct gap lies at a point near k = (0.2, 0.22, 0.33). Here k is in the reciprocal axes of the conventional cell."]}, "run_times": {"relaxation_and_ground_state": ["The learned potential PET-MAD, first guess at the structure, which DFT may not use (54 atoms): 62 s on 4 vCPUs (AMD EPYC).", "r²SCAN+rVV10 single point, 2 runs (54 atoms, 24 k-points, spin-polarised): 16 to 23 s each on 16 vCPUs (AMD EPYC).", "r²SCAN+rVV10 relaxation, 5 runs (54 atoms): from 11 s (18 k-points, 2 steps) to 42 s (24 k-points, 16 steps) on 16 vCPUs (AMD EPYC), summing to 1.9 min.", "r²SCAN+rVV10 single point with band energies, 3 runs (54 atoms, 24 k-points): from 16 s (bands at 20 k-points) to 24 s (bands at 62 k-points) on 16 vCPUs (AMD EPYC), summing to 57 s.", "Together these used 61 vCPU-minutes."]}}